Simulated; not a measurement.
{"subject": "A step of wet etching: the In–As bond of In(OH)₂(H₂O)–AsH₂, attacked in water by HF, with 1 further water molecule", "context": "The cluster is a free molecule that stands for one site of InAs, with no lattice to hold it. A metal starts with at most four neighbours here, fewer than it has in many solids, and so may react far more easily than its film. Its levels include its uptake of water, which is taken to be fast, so they aren't like for like with a nonmetal's. It can take up only the case's own few waters, which it shares with any second metal, so it may still have too few. The etchant is met in dilute HF. Clusters and etchants are crossed systematically, so this needn't be a workable etch, and one step's rate isn't a film's etch rate.", "cluster_smiles": "[OH][In:1]([OH])(<-[OH2])[AsH2:2]", "etchant_smiles": "[FH:3]", "numbered_atoms": "1 is the centre, 2 leaves it, and 3 or an atom like it attacks. Protons on N, O, S and halogens are free to move, so the names are of the starting forms.", "total_charge": 0, "method": {"search": "A learned potential (OrbMol-v2), with a correction for the solvent that we fitted to DFT, searched at random for the complexes, intermediates and saddles, with protons passing directly or by way of the other molecules. It kept only paths on which the named etchant breaks the named bond, though a water may bind the centre too, and which leave the cluster's other bonds whole. So an attack by another of the molecules, on another bond or on a capping group may be faster. Most of that search ran on a quicker network that we taught to copy the potential, which then refined the lowest. A second search tried more of the waters on each metal, and other ways of sharing them and their protons, at the minima and saddles of the likelier paths, and a third did so again at those that then seemed to decide the barrier. DFT converged those that seemed clearly lower, and ωB97M-V chose among them. B3LYP-D4 binds each of a metal's ligands about 10 kJ/mol more weakly than ωB97M-V. That, and its liking for H₃O⁺, were then allowed for in choosing those forms, the paths and the side wells. All structures are closed shells, so no path by way of radicals, or of the solid's own electrons and holes, was searched.", "structures_and_vibrations": "B3LYP-D4 in PySCF, in a C-PCM continuum of water with SMD's radii (but at least 2 Å for metals), then converged the lowest candidates, followed each saddle downhill to both its ends by relaxations in short steps, and gave the vibrations, by differences of its forces. Its basis is def2-SVP on H to F, and def2-TZVP on heavier atoms without the main groups' f functions, with diffuse functions on N, chalcogens and halogens. Every structure, vibration and energy here is from DFT or beyond. ", "energies": "Final energies are single points by PySCF, in the def2-TZVPD basis with density fitting, in SMD's continuum of water at 25 °C, with SMD18's radii for Br and I and at least 2 Å for each metal. Elements past Kr have def2's scalar-relativistic core potentials, and there is no other relativity, no spin–orbit coupling and no counterpoise correction. The second continuum is C-PCM, with 1.2 times the van der Waals radii (1.32 Å for H, and at least 2.4 Å for metals) and no surface tensions. The values in a vacuum are on the same structures. There most ions with two or more negative charges don't bind their last electrons, which only the basis holds in. CCSD(T) is a composite estimate of its basis limit in a vacuum, with ωB97M-V's solvation energy added: Hartree–Fock in quadruple zeta, MP2's correlation extrapolated from triple and quadruple zeta (both by PySCF), and Psi4's DLPNO-CCSD(T) less its local MP2 in triple zeta, with its normal cut-offs, but for a tight one on pairs and looser ones on triples. The bases are jun-cc-pV(n+d)Z for H, B to F and Al to Cl, cc-pwCVnZ for the d block, and aug-cc-pwCVnZ less its highest diffuse shell for the heavier p block, with core potentials from Cu on. The d block's outer cores and the heavier p block's d shells are correlated, and other cores are frozen. On 14 small reactions of ours, the local approximation was 0.014 eV (0.6% of their mean size) from canonical CCSD(T) on average, and at most 0.04 eV (3%), and bound every complex a little too weakly.", "charges_and_bond_orders": "Charges, Wiberg's bond orders (both in intrinsic atomic orbitals) and frontier levels are ωB97M-V's in SMD. Atoms are numbered by their lines in that point's own structure, and angles are in degrees.", "free_energies": "A free energy adds to each method's energy the zero-point and thermal terms of a rigid rotor and harmonic oscillator, with Grimme's free-rotor entropy for soft modes, at 1 mol/L. Each state is the lowest arrangement that was found for it, with no symmetry number or entropy of conformers, so values are for one bond. Changes of conformer and of hydrogen bonds, the moves of protons away from an intermediate's centre or within the reactants' and products' complexes, and a metal's uptake of water are all taken to be fast.", "barriers_and_rates": "The barrier is the largest rise in free energy along the path, from the separate reactants, their complex, or any intermediate that is reached before that rise's top. B3LYP-D4, with estimated thermal terms, judges which minima off the path are so reached. But where such a minimum seemed deep enough to raise the barrier, and its way in lay within about 30 kJ/mol of that top, ωB97M-V at 25 °C settles it for all methods. Every method's barrier is along the path that is lowest by ωB97M-V, which needn't be its own lowest. Rates are Eyring's, with no tunnelling or recrossing. The continuum is that of pure water at 25 °C at every temperature, which is a rough stand-in for a hot or concentrated bath, and its own entropy is counted in the energy. Bringing molecules together costs a gas's entropy here, so a barrier from the separate reactants probably grows too fast with temperature, by roughly 15 kJ/mol in 100 K, and these rates give no reliable activation energy."}, "known_errors": "These calculations missed their check against measurements, in every method. On 31 measured rates of molecules in water, ωB97M-V's barriers are 13 kJ/mol (17%) off on average, which is over a hundredfold in rate. It orders 49 of 53 clearly different pairs of molecules' rates rightly, but its differences are about as far off as the measured ones are large. Against 19 etch rates of Si, Ge and their compounds, each taken as one site's barrier, it's 27 kJ/mol (30%) off, and orders only 16 of 21 clear pairs rightly, so it doesn't predict selectivities. Its 22 activation energies are 30 kJ/mol (51%) too low on average. No molecule tested an oxidation, fluoride's attack on Si, or any bond of Si or Ge but Si–O, and nothing tested HfO₂, ZrO₂, a low-k film or any III–V compound but AlN. For metals, ωB97M-V's barriers are 15 kJ/mol (29%) too low on average for eight exchanges on dissolved Al and Ga. Against nine etch rates of metals' oxides they are 44 (54%) too low, and order only 8 of 14 clear pairs rightly. In our own tests, three new searches in place of the one, with an earlier and less thorough way of following them up, moved 102 barriers by 4 kJ/mol (6%) on average, 13 of them by over 10, and by at most 26. Converging and vibrating the structures again in a triple-zeta basis on every atom moved 21 smaller cases' barriers by 1.2 kJ/mol (1.4%) on average, and by at most 4. The forces leave out the grid's response. Adding it, on a finer grid, moved 34 structures' free energies by 0.3 kJ/mol on average (0.4% of a typical barrier), and by at most 3.", "separate_reactants": {"about": "The zero of every level is the cluster alone at 1 mol/L, and the etchant together with its waters at 1 mol/L, each in the continuum. Its metal has taken up no more water there, so the other levels include any that it then binds.", "cluster": {"centre": "In2", "centre's_charge": 1.33, "centre's_neighbours": [{"atoms": "In2–As5", "group": "AsH₂, which leaves", "length_ang": 2.59, "bond_order": 0.94, "charge": -0.16}, {"atoms": "In2–O1", "group": "OH", "length_ang": 2.078, "bond_order": 0.55, "charge": -1.02, "hydrogen_bonds_accepted": 0, "angle_from_the_leaving_atom": 128}, {"atoms": "In2–O3", "group": "OH₂", "length_ang": 2.346, "bond_order": 0.23, "charge": -0.73, "hydrogen_bonds_accepted": 0, "angle_from_the_leaving_atom": 106}, {"atoms": "In2–O4", "group": "OH", "length_ang": 2.08, "bond_order": 0.55, "charge": -1.02, "hydrogen_bonds_accepted": 0, "angle_from_the_leaving_atom": 128}], "highest_filled_eV": -8.872, "lowest_empty_eV": 0.272}, "etchant_with_its_waters": {"molecules": "HF + H₂O", "highest_filled_eV": -12.33}}, "mechanism": "binding first: the metal takes a new group, beside its waters or in place of one, and the bond breaks afterwards", "lowest_path_found": [{"point": "the reactants' complex", "molecules": "AsInH₇O₃⁺ + F⁻ + H₂O", "free_energy_at_25_C_kJ_per_mol": {"ωB97M-V": -14.3, "PBE0-D3(BJ)": -18.6, "r²SCAN-D4": -23.1, "LC-ωPBE-D3(BJ)": -11.6, "CCSD(T)": -6.3, "ωB97M-V in C-PCM": -5.7}, "energy_without_thermal_terms_by_ωB97M-V_kJ_per_mol": -73.4, "centre": "In2", "centre's_charge": 1.34, "centre's_neighbours": [{"atoms": "In2–As5", "group": "AsH₂, which leaves", "length_ang": 2.576, "bond_order": 1.01, "charge": -0.08}, {"atoms": "In2–O1", "group": "OH₂", "length_ang": 2.266, "bond_order": 0.29, "charge": -0.76, "hydrogen_bonds_accepted": 0, "angle_from_the_leaving_atom": 116}, {"atoms": "In2–O3", "group": "OH", "length_ang": 2.064, "bond_order": 0.56, "charge": -0.95, "hydrogen_bonds_accepted": 1, "angle_from_the_leaving_atom": 139}, {"atoms": "In2–O4", "group": "OH₂", "length_ang": 2.243, "bond_order": 0.31, "charge": -0.76, "hydrogen_bonds_accepted": 0, "angle_from_the_leaving_atom": 117}]}, {"point": "saddle 1", "what": "Between the two ends of its descents, In2–F6 forms and H11 moves from F6 to O4.", "unstable_mode_per_cm": "109i", "that_mode_mostly_changes": ["In2–F6"], "free_energy_at_25_C_kJ_per_mol": {"ωB97M-V": 13.7, "PBE0-D3(BJ)": 9.8, "r²SCAN-D4": 3.1, "LC-ωPBE-D3(BJ)": 15.1, "CCSD(T)": 24.7, "ωB97M-V in C-PCM": 9.3}, "energy_without_thermal_terms_by_ωB97M-V_kJ_per_mol": -42.5, "centre": "In2", "centre's_charge": 1.32, "centre's_neighbours": [{"atoms": "In2–As5", "group": "AsH₂, which leaves", "length_ang": 2.577, "bond_order": 1.0, "charge": -0.1}, {"atoms": "In2–O1", "group": "OH₂", "length_ang": 2.286, "bond_order": 0.28, "charge": -0.74, "hydrogen_bonds_accepted": 0, "angle_from_the_leaving_atom": 110}, {"atoms": "In2–O3", "group": "OH", "length_ang": 2.08, "bond_order": 0.53, "charge": -0.94, "hydrogen_bonds_accepted": 1, "angle_from_the_leaving_atom": 141}, {"atoms": "In2–O4", "group": "OH₂", "length_ang": 2.222, "bond_order": 0.31, "charge": -0.8, "hydrogen_bonds_accepted": 0, "angle_from_the_leaving_atom": 116}, {"atoms": "In2–F6", "group": "F", "length_ang": 2.834, "bond_order": 0.11, "charge": -0.74, "hydrogen_bonds_accepted": 1, "angle_from_the_leaving_atom": 93}], "other_changing_bonds": [{"atoms": "O4–H11", "length_ang": 1.075, "bond_order": 0.57}, {"atoms": "F6–H11", "length_ang": 1.328, "bond_order": 0.26}]}, {"point": "intermediate 1", "what": "an intermediate with the bond whole, and a new group other than water on the metal", "molecules": "AsInH₅O₂F + 2 H₂O", "free_energy_at_25_C_kJ_per_mol": {"ωB97M-V": -31.5, "PBE0-D3(BJ)": -34.3, "r²SCAN-D4": -39.1, "LC-ωPBE-D3(BJ)": -27.4, "CCSD(T)": -25.5, "ωB97M-V in C-PCM": -35.9}, "energy_without_thermal_terms_by_ωB97M-V_kJ_per_mol": -90.0, "centre": "In2", "centre's_charge": 1.35, "centre's_neighbours": [{"atoms": "In2–As5", "group": "AsH₂, which leaves", "length_ang": 2.581, "bond_order": 0.99, "charge": -0.11}, {"atoms": "In2–O1", "group": "OH₂", "length_ang": 2.266, "bond_order": 0.3, "charge": -0.76, "hydrogen_bonds_accepted": 0, "angle_from_the_leaving_atom": 112}, {"atoms": "In2–O3", "group": "OH", "length_ang": 2.085, "bond_order": 0.52, "charge": -0.95, "hydrogen_bonds_accepted": 1, "angle_from_the_leaving_atom": 137}, {"atoms": "In2–F6", "group": "F", "length_ang": 2.103, "bond_order": 0.39, "charge": -0.69, "hydrogen_bonds_accepted": 1, "angle_from_the_leaving_atom": 116}], "imaginary_modes_counted_as_real_per_cm": ["15i"]}, {"point": "saddle 2", "what": "Between the two ends of its descents, H9 moves from O3 to O4, H14 moves from O4 to O7 and H16 moves from O7 to As5.", "unstable_mode_per_cm": "1030i", "that_mode_mostly_changes": ["O7–H16", "As5–H16"], "free_energy_at_25_C_kJ_per_mol": {"ωB97M-V": 72.1, "PBE0-D3(BJ)": 58.7, "r²SCAN-D4": 54.1, "LC-ωPBE-D3(BJ)": 54.4, "CCSD(T)": 83.7, "ωB97M-V in C-PCM": 79.2}, "energy_without_thermal_terms_by_ωB97M-V_kJ_per_mol": 31.5, "centre": "In2", "centre's_charge": 1.45, "centre's_neighbours": [{"atoms": "In2–As5", "group": "AsH₃, which leaves", "length_ang": 2.591, "bond_order": 0.76, "charge": 0.08}, {"atoms": "In2–O1", "group": "OH", "length_ang": 2.072, "bond_order": 0.57, "charge": -1.01, "hydrogen_bonds_accepted": 0, "angle_from_the_leaving_atom": 124}, {"atoms": "In2–O3", "group": "OH", "length_ang": 2.095, "bond_order": 0.5, "charge": -0.95, "hydrogen_bonds_accepted": 1, "angle_from_the_leaving_atom": 109}, {"atoms": "In2–F6", "group": "F", "length_ang": 2.073, "bond_order": 0.43, "charge": -0.73, "hydrogen_bonds_accepted": 0, "angle_from_the_leaving_atom": 111}], "other_changing_bonds": [{"atoms": "As5–H16", "length_ang": 1.695, "bond_order": 0.62}, {"atoms": "O7–H16", "length_ang": 1.343, "bond_order": 0.3}]}, {"point": "intermediate 2", "what": "an intermediate with the bond whole, and a new group other than water on the metal", "molecules": "AsInH₇O₃F + H₂O", "free_energy_at_25_C_kJ_per_mol": {"ωB97M-V": 20.7, "PBE0-D3(BJ)": 28.4, "r²SCAN-D4": 17.3, "LC-ωPBE-D3(BJ)": 8.5, "CCSD(T)": 32.3, "ωB97M-V in C-PCM": 31.6}, "energy_without_thermal_terms_by_ωB97M-V_kJ_per_mol": -26.1, "centre": "In2", "centre's_charge": 1.49, "centre's_neighbours": [{"atoms": "In2–As5", "group": "AsH₃, which leaves", "length_ang": 2.674, "bond_order": 0.57, "charge": 0.32}, {"atoms": "In2–O1", "group": "OH", "length_ang": 2.068, "bond_order": 0.58, "charge": -1.01, "hydrogen_bonds_accepted": 0, "angle_from_the_leaving_atom": 121}, {"atoms": "In2–O3", "group": "OH", "length_ang": 2.089, "bond_order": 0.51, "charge": -0.95, "hydrogen_bonds_accepted": 1, "angle_from_the_leaving_atom": 114}, {"atoms": "In2–O4", "group": "OH₂", "length_ang": 2.385, "bond_order": 0.22, "charge": -0.75, "hydrogen_bonds_accepted": 0, "angle_from_the_leaving_atom": 84}, {"atoms": "In2–F6", "group": "F", "length_ang": 2.102, "bond_order": 0.4, "charge": -0.74, "hydrogen_bonds_accepted": 0, "angle_from_the_leaving_atom": 95}]}, {"point": "saddle 3", "what": "Between the two ends of its descents, In2–As5 breaks.", "unstable_mode_per_cm": "49i", "that_mode_mostly_changes": ["In2–As5"], "free_energy_at_25_C_kJ_per_mol": {"ωB97M-V": 21.4, "PBE0-D3(BJ)": 40.7, "r²SCAN-D4": 23.1, "LC-ωPBE-D3(BJ)": 19.7, "CCSD(T)": 26.6, "ωB97M-V in C-PCM": 21.6}, "energy_without_thermal_terms_by_ωB97M-V_kJ_per_mol": -13.0, "centre": "In2", "centre's_charge": 1.59, "centre's_neighbours": [{"atoms": "In2–As5", "group": "AsH₃, which leaves", "length_ang": 3.602, "bond_order": 0.12, "charge": 0.15}, {"atoms": "In2–O1", "group": "OH₂", "length_ang": 2.337, "bond_order": 0.23, "charge": -0.72, "hydrogen_bonds_accepted": 0, "angle_from_the_leaving_atom": 82}, {"atoms": "In2–O3", "group": "OH", "length_ang": 2.048, "bond_order": 0.58, "charge": -0.99, "hydrogen_bonds_accepted": 0, "angle_from_the_leaving_atom": 72}, {"atoms": "In2–O4", "group": "OH", "length_ang": 2.047, "bond_order": 0.59, "charge": -1.0, "hydrogen_bonds_accepted": 0, "angle_from_the_leaving_atom": 75}, {"atoms": "In2–F6", "group": "F", "length_ang": 2.053, "bond_order": 0.44, "charge": -0.73, "hydrogen_bonds_accepted": 0, "angle_from_the_leaving_atom": 173}, {"atoms": "In2–O7", "group": "OH₂", "length_ang": 2.332, "bond_order": 0.24, "charge": -0.72, "hydrogen_bonds_accepted": 0, "angle_from_the_leaving_atom": 95}], "other_imaginary_modes_counted_as_real_per_cm": ["15i"]}, {"point": "the products' complex", "molecules": "InH₆O₄F + AsH₃", "free_energy_at_25_C_kJ_per_mol": {"ωB97M-V": 21.2, "PBE0-D3(BJ)": 37.2, "r²SCAN-D4": 22.2, "LC-ωPBE-D3(BJ)": 17.4, "CCSD(T)": 24.2, "ωB97M-V in C-PCM": 25.2}, "energy_without_thermal_terms_by_ωB97M-V_kJ_per_mol": -15.7, "centre": "In2", "centre's_charge": 1.64, "centre's_neighbours": [{"atoms": "In2–As5", "group": "AsH₃, which leaves", "length_ang": 4.556, "bond_order": 0, "charge": 0.14}, {"atoms": "In2–O1", "group": "OH", "length_ang": 2.05, "bond_order": 0.59, "charge": -1.0, "hydrogen_bonds_accepted": 0}, {"atoms": "In2–O3", "group": "OH", "length_ang": 2.05, "bond_order": 0.59, "charge": -1.0, "hydrogen_bonds_accepted": 0}, {"atoms": "In2–O4", "group": "OH₂", "length_ang": 2.299, "bond_order": 0.26, "charge": -0.72, "hydrogen_bonds_accepted": 0}, {"atoms": "In2–F6", "group": "F", "length_ang": 2.053, "bond_order": 0.44, "charge": -0.72, "hydrogen_bonds_accepted": 0}, {"atoms": "In2–O7", "group": "OH₂", "length_ang": 2.327, "bond_order": 0.24, "charge": -0.72, "hydrogen_bonds_accepted": 0}]}], "barrier": {"at_25_C_kJ_per_mol": {"ωB97M-V": 103.6, "PBE0-D3(BJ)": 93.0, "r²SCAN-D4": 93.2, "LC-ωPBE-D3(BJ)": 81.8, "CCSD(T)": 109.2, "ωB97M-V in C-PCM": 115.0}, "range_over_the_methods_kJ_per_mol": 33.2, "that_range_as_percent_of_ωB97M-V's_barrier": 32, "by_ωB97M-V_it_runs": "from intermediate 1 to saddle 2", "its_parts_by_ωB97M-V_kJ_per_mol": {"energy_in_a_vacuum": 199.7, "the_continuum": -78.2, "zero_point_energy": -18.9, "thermal_enthalpy": -0.8, "minus_T_times_entropy": 1.7}, "the_same_rise_by_the_structures'_B3LYP-D4_kJ_per_mol": 97.8}, "rates": [{"celsius": 25, "barrier_by_ωB97M-V_kJ_per_mol": 103.6, "log10_of_the_rate_per_second_with_1_mol_per_L_of_etchant": {"ωB97M-V": -5.4, "PBE0-D3(BJ)": -3.5, "r²SCAN-D4": -3.5, "LC-ωPBE-D3(BJ)": -1.5, "CCSD(T)": -6.3, "ωB97M-V in C-PCM": -7.4}}, {"celsius": 80, "barrier_by_ωB97M-V_kJ_per_mol": 104.0, "log10_of_the_rate_per_second_with_1_mol_per_L_of_etchant": {"ωB97M-V": -2.5, "PBE0-D3(BJ)": -0.9, "r²SCAN-D4": -1.0, "LC-ωPBE-D3(BJ)": 0.7, "CCSD(T)": -3.3, "ωB97M-V in C-PCM": -4.2}}], "net_reaction": {"about": "That bond's reaction with the neutral reagent, between separate molecules in the continuum with no explicit water, each at 1 mol/L but for water, which is pure. Against eight measured equilibria, ωB97M-V's net reactions are 28 kJ/mol (109%) too favourable for the four in which HF replaces a borate's OH, and 6 (47%) off on average for the rest. Against the NBS tables (Wagman et al., J. Phys. Chem. Ref. Data 11, Suppl. 2, 1982), ωB97M-V in SMD hydrates a lone HF 14 kJ/mol (43%) too weakly, and a water 4 kJ/mol (16%) too strongly, which by itself makes the side with HF too high.", "smiles": "F + [OH][In]([OH])(<-[OH2])[AsH2] >> [AsH3] + [OH][In]([OH])(<-[OH2])[F]", "free_energy_at_25_C_kJ_per_mol": {"ωB97M-V": -2.2, "PBE0-D3(BJ)": 9.6, "r²SCAN-D4": -1.9, "LC-ωPBE-D3(BJ)": -8.7, "CCSD(T)": 0.4, "ωB97M-V in C-PCM": 1.5}, "energy_without_thermal_terms_by_ωB97M-V_kJ_per_mol": 9.4}, "other_saddles_or_held_points": {"about": "These are the structures' own B3LYP-D4 energies, with no thermal terms, above the reactants' complex. None is on the paths above.", "list": [{"between": ["intermediate 2", "an intermediate with the bond whole, and no new group other than water on the metal"], "is_a_saddle": true, "energy_kJ_per_mol": 101.3, "changing_bonds_ang": ["In–F 2.95"]}, {"between": ["the reactants' complex", "an intermediate with the bond whole, and no new group other than water on the metal"], "is_a_saddle": true, "energy_kJ_per_mol": 114.3, "changing_bonds_ang": ["As–H 1.67", "F–H 1.45", "O–H 1.03", "O–H 1.39"]}, {"between": ["intermediate 2", "an intermediate with the bond whole, and a new group other than water on the metal"], "is_a_saddle": true, "energy_kJ_per_mol": 124.3, "changing_bonds_ang": ["As–H 1.72", "O–H 1.02", "O–H 1.31"]}]}, "starts_in_the_search": 9932, "series": ["In(OH)₂(H₂O) bound to an element of group V, in which what changes is the group that leaves", "M(OH)₂(H₂O)–AsH₂, in which what changes is the element M", "In(OH)₂(H₂O)–AsH₂ with each etchant"], "structures_ang": {"the separate cluster": ["O -0.539 2.284 -0.703", "In -0.107 0.570 0.389", "O -0.529 -0.839 -1.438", "O -1.982 0.349 1.265", "As 2.180 -0.184 1.342", "H 0.273 2.638 -1.095", "H -0.407 -1.780 -1.226", "H -1.444 -0.767 -1.762", "H -1.946 -0.334 1.951", "H 2.767 -0.292 -0.064", "H 1.734 -1.646 1.341"], "the reactants' complex": ["O -1.247 -0.514 -0.750", "In 0.986 -0.234 -0.490", "O 1.089 -1.246 1.305", "O 0.452 1.651 0.603", "As 2.339 0.025 -2.668", "F -1.995 1.219 0.921", "O -1.162 -0.618 2.759", "H -1.545 -0.305 -1.650", "H 1.302 -2.181 1.162", "H -0.555 1.613 0.779", "H 0.617 2.456 0.086", "H 1.053 0.294 -3.446", "H 2.256 -1.480 -2.920", "H -1.693 0.160 -0.131", "H -1.548 0.065 2.166", "H -0.350 -0.905 2.273"], "saddle 1": ["O 0.169 -1.341 -1.283", "In -0.575 0.472 -0.105", "O 1.183 0.546 1.003", "O -1.623 -0.960 1.232", "As -2.080 1.949 -1.587", "F -1.992 1.138 2.258", "O 2.577 -1.394 -0.163", "H 1.111 -1.511 -0.984", "H 1.557 1.441 0.991", "H -1.006 -1.528 1.722", "H -1.870 -0.123 1.859", "H -1.589 3.216 -0.890", "H -0.994 2.034 -2.657", "H 0.208 -1.180 -2.240", "H 2.192 -0.643 0.377", "H 2.732 -2.116 0.465"], "intermediate 1": ["O -0.695 1.039 -0.608", "In 1.025 -0.332 -0.062", "O -0.165 -2.040 -0.188", "O -1.076 1.992 1.902", "As 3.272 0.483 -1.034", "F 0.731 0.049 1.985", "O -2.392 -0.978 -1.191", "H -0.958 1.527 0.218", "H 0.279 -2.725 -0.711", "H -0.680 2.855 2.098", "H -0.375 1.327 2.111", "H 3.209 -0.546 -2.161", "H 4.046 -0.465 -0.120", "H -1.463 0.447 -0.840", "H -1.633 -1.520 -0.828", "H -3.125 -1.113 -0.571"], "saddle 2": ["O 2.646 -1.515 1.659", "In 1.781 -0.140 0.374", "O 0.623 1.107 1.597", "O -1.962 1.070 1.136", "As 0.382 -0.779 -1.711", "F 3.361 1.107 -0.124", "O -2.449 0.196 -1.279", "H 2.950 -2.285 1.154", "H -0.970 1.091 1.332", "H -2.275 1.975 1.283", "H 0.848 0.981 2.531", "H 1.103 -0.240 -2.916", "H 0.555 -2.258 -1.919", "H -2.306 0.545 -0.335", "H -3.052 -0.563 -1.201", "H -1.236 -0.293 -1.582"], "intermediate 2": ["O 1.710 0.053 -2.251", "In 0.171 -0.483 -0.978", "O 0.479 -1.779 0.632", "O 1.165 1.172 0.421", "As -2.021 1.030 -0.742", "F -0.728 -1.899 -2.245", "O 0.525 -0.137 2.699", "H 1.630 -0.459 -3.070", "H -0.139 -2.524 0.577", "H 1.244 -0.376 3.302", "H 2.125 1.220 0.289", "H -1.911 2.440 -1.242", "H -3.256 0.537 -1.437", "H 0.475 -0.882 2.029", "H 1.036 0.852 1.354", "H -2.503 1.233 0.664"], "saddle 3": ["O -1.447 0.309 1.865", "In -0.796 0.635 -0.356", "O -1.107 -1.352 -0.743", "O 0.538 2.078 0.216", "As 2.102 -1.181 0.775", "F -2.542 1.625 -0.792", "O -0.082 0.835 -2.568", "H -0.044 1.751 -2.890", "H -0.715 -1.878 -0.029", "H 1.344 1.614 0.496", "H -0.638 0.359 -3.207", "H 2.621 -2.163 -0.267", "H 1.308 -2.246 1.522", "H -2.275 -0.193 1.956", "H -1.593 1.137 2.353", "H 3.327 -1.328 1.670"], "the products' complex": ["O -0.335 0.471 -1.556", "In -0.490 1.120 0.383", "O -2.068 1.791 1.507", "O -0.943 -0.992 1.172", "As 0.999 -3.046 -0.706", "F 1.299 1.156 1.388", "O -0.101 3.263 -0.437", "H 0.130 3.913 0.248", "H -2.188 2.741 1.363", "H -0.767 -1.103 2.121", "H -0.385 -1.665 0.715", "H 0.999 -2.880 -2.218", "H 2.515 -3.016 -0.588", "H -0.201 -0.490 -1.553", "H 0.624 3.302 -1.084", "H 0.914 -4.564 -0.755"]}, "run_times": ["search by a learned potential (OrbMol-v2) plus a model of solvation, 5 runs (5 to 16 atoms): 31 to 1,264 s each on 16 vCPUs (AMD EPYC, Intel Xeon).", "convergence of saddles, with the descents to their ends, by B3LYP-D4 in C-PCM water, in PySCF, 10 runs (16 atoms): 342 to 670 s each on 8 vCPUs (AMD EPYC, Intel Xeon).", "relaxation of the lowest candidates by B3LYP-D4 in C-PCM water, in PySCF, 6 runs (16 atoms): 93 to 407 s each on 8 vCPUs (AMD EPYC, Intel Xeon).", "vibrations by B3LYP-D4 in C-PCM water, in PySCF, 7 runs (16 atoms): 182 to 395 s each on 16 vCPUs (AMD EPYC, Intel Xeon).", "def2-TZVPD single points in PySCF, in four functionals in SMD water, and in ωB97M-V also in C-PCM and a vacuum, 18 runs (2 to 16 atoms): 11 to 427 s each on 4 vCPUs (AMD EPYC, Intel Xeon).", "relaxation of the lowest candidates by B3LYP-D4 in C-PCM water, in PySCF, 6 runs (2 to 11 atoms): 12 to 184 s each on 4 vCPUs (AMD EPYC, Intel Xeon).", "vibrations by B3LYP-D4 in C-PCM water, in PySCF, 5 runs (2 to 11 atoms): 7 to 252 s each on 4 vCPUs (AMD EPYC).", "search by a learned potential (OrbMol-v2) plus a model of solvation, 4 runs (2 to 9 atoms): 11 to 243 s each on 4 vCPUs (AMD EPYC)."]}